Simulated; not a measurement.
{"formula": "MoSeS", "space_group": "R3m", "property": "dielectric response", "method": {"name": "r²SCAN perturbation theory for the field, and r²SCAN+rVV10 finite displacements for the vibrations, at 0 K", "program": "dft"}, "notes": ["In our tests on crystals that have gaps under 1.5 eV and no Pb or Bi, the electronic permittivity was up to 40% off.", "The indices and the reflectance, at normal incidence, hold well below the gap and above the vibrations, and the polarisability is by Clausius and Mossotti's relation. A single permittivity is a mean over directions, and the single index and the reflectance follow from the mean electronic permittivity. The principal indices are listed lowest first, and the birefringence is their spread.", "Tensors have x along a and y in the plane of a and b, and a Born tensor is that of the atom at its site's listed position, with a row for each direction of the field.", "The listed frequencies are harmonic, at Γ and transverse, with each degenerate set given once. Stability away from Γ wasn't calculated.", "The static permittivity is for a cell that keeps its shape, so it leaves out any part from a piezoelectric strain."], "caution": "The crystal's structure or ground state is in some doubt; see the notes after the results.", "structure": {"cell": {"a": 3.24, "c": 19.014}, "sites": [["Mo", "3a", 0, 0, 0], ["Se", "3a", 0, 0, 0.4223], ["S", "3a", 0, 0, 0.2534]], "relaxed_in": "r²SCAN+rVV10", "starting_structure": "a calculated one from the Open Quantum Materials Database"}, "values": {"static_permittivity": 12.9, "electronic_permittivity": 12.6, "ionic_permittivity": 0.23, "refractive_index": 3.55, "principal_refractive_indices": [2.551, 3.96, 3.96], "birefringence": 1.409, "reflectance_below_the_gap": 0.314, "electronic_polarisability_Å3_per_formula_unit": 10.9, "static_permittivity_tensor": [[16.0, 0, 0], [0, 16.0, 0], [0, 0, 6.56]], "electronic_permittivity_tensor": [[15.7, 0, 0], [0, 15.7, 0], [0, 0, 6.51]], "born_charges_e": [{"site": "Mo", "mean": -1.05, "tensor": [[-1.25, 0, 0], [0, -1.25, 0], [0, 0, -0.65]]}, {"site": "Se", "mean": 0.76, "tensor": [[0.9, 0, 0], [0, 0.9, 0], [0, 0, 0.48]]}, {"site": "S", "mean": 0.29, "tensor": [[0.35, 0, 0], [0, 0.35, 0], [0, 0, 0.17]]}], "infrared_active_frequencies_cm-1": [209, 296, 353, 442], "permittivity_that_each_adds": [0.12, 0.01, 0.1, 0.01], "other_optical_frequencies_cm-1": [], "highest_polar_longitudinal_frequency_cm-1": 443}, "measured": ["Measured on MoSSe (P3m1): highest zone-centre phonon 442 cm⁻¹ (film, 1 layer, 10 K, Raman).", "Measured on MoSSe (Janus 2H-type monolayer, P3m1): highest zone-centre phonon 444 cm⁻¹ (monolayer, 10 K, Raman).", "Measured on MoSSe (Janus 2H-type monolayer, P3m1): highest zone-centre phonon 441 cm⁻¹ (monolayer, 298 K, Raman)."], "ground_state": {"method": "r²SCAN+rVV10", "program": "dft", "energy_above_hull_meV_per_atom": 7, "magnetic_order": "none"}, "notes_on_the_results": {"notes": ["Of the 0.23 that the ions add to the mean permittivity, 0.12 comes from the vibration at 209 cm⁻¹ (kinetic energy 58% Se, 27% S and 15% Mo) and 0.10 from that at 353 cm⁻¹ (58% S and 38% Mo). The polar vibrations' mean frequency, weighted by what each adds and taken over inverse squares, is 254 cm⁻¹.", "The lowest optical vibration's kinetic energy is 58% Se, 27% S and 15% Mo, and the highest one's 67% S and 32% Mo.", "The remaining notes are on the crystal's structure and ground state.", "At its size, the gap in r²SCAN+rVV10 is typically 20 to 40% too narrow, by our tests, and can be under half the real one."], "on_the_method": {"known_error": "In our tests against measurements, in r²SCAN, electronic permittivities over 5, in transition metals' compounds, were typically 16% too high (12 crystals), and static ones under 20 in those compounds were 13% off (10, mostly measured at room temperature)."}}, "run_times": {"this_property": ["r²SCAN+rVV10 finite-difference Γ-point phonons with their ground state (3 atoms, 338 k-points): 30 s on 4 vCPUs (AMD EPYC).", "r²SCAN DFPT permittivity and Born charges with their ground state (3 atoms, 338 k-points, further k-points of its own for the field's response): 17 s on 4 vCPUs (AMD EPYC).", "Together these used 3.1 vCPU-minutes."]}}